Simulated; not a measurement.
{"formula": "CaRhIr2Al4", "space_group": "R-3m", "property": "electric field gradients and quadrupole couplings", "method": {"name": "r²SCAN", "program": "dft", "known_error": "These runs use's own PAW data, which differ from the ground state's."}, "notes": ["The gradients are for atoms at rest. Vzz is the tensor's principal value of largest size. A coupling is the size of eQVzz/h, for the isotope's tabulated quadrupole moment Q (Stone, IAEA, INDC(NDS)-0833, 2021). A site's number counts its element's sites in the structure's order.", "Spin–orbit coupling is left out, which can move the gradients at and beside Ir. In our tests it moved some heavy elements' by next to nothing, and Bi's in Bi₂Se₃ by over half.", "At Ca, Rh, Al1 and Al2, a coarser mesh of k-points may change the gradient by up to a quarter, or by 0.04 × 10²¹ V/m² where it is small."], "values": {"sites": {"Ca": {"Vzz_1e21_V_per_m2": -1.2, "asymmetry": 0.0, "isotope": "43Ca", "quadrupole_coupling_size_MHz": 1.19, "highest_NQR_line_MHz": 0.255}, "Rh": {"Vzz_1e21_V_per_m2": 0.49, "asymmetry": 0.0}, "Ir": {"Vzz_1e21_V_per_m2": 1.19, "asymmetry": 0.0, "Vzz_axis": "along c (towards a neighbouring Al)", "isotope": "191Ir", "quadrupole_coupling_size_MHz": 23.5, "highest_NQR_line_MHz": 11.8}, "Al1": {"Vzz_1e21_V_per_m2": 1.73, "asymmetry": 0.0, "isotope": "27Al", "quadrupole_coupling_size_MHz": 6.13, "highest_NQR_line_MHz": 1.84}, "Al2": {"Vzz_1e21_V_per_m2": 2.26, "asymmetry": 0.0, "isotope": "27Al", "quadrupole_coupling_size_MHz": 8.0, "highest_NQR_line_MHz": 2.4}}}, "structure": {"cell": {"a": 4.204, "c": 26.202}, "sites": [["Ca", "3a", 0, 0, 0], ["Rh", "3b", 0, 0, 0.5], ["Ir", "6c", 0, 0, 0.2357], ["Al", "6c", 0, 0, 0.133], ["Al", "6c", 0, 0, 0.4072]], "relaxed_in": "r²SCAN", "starting_structure": "a calculated one from the Alexandria database"}, "ground_state": {"method": "r²SCAN", "program": "dft", "energy_above_hull_meV_per_atom": 70, "magnetic_order": "none"}, "notes_on_the_results": {"notes": ["By Löwdin's projections in the DFT code, Ir's d orbitals hold 8.21 electrons, and dxy + dx²−y² − (dxz + dyz)/2 − dz² is +0.02, with z along the axis of Vzz. These counts move charge from anions to cations, so they compare only between sites with like neighbours, and to about 0.03 electron. A positive imbalance makes Vzz more positive, but uneven p orbitals, which aren't counted, often outweigh it.", "The gradient at Ir is less sure than the known error says."]}, "run_times": {"this_property": ["r²SCAN single point with electric field gradients (8 atoms, 3,200 k-points): 33 s on 4 vCPUs (Intel Xeon).", "r²SCAN single point with electric field gradients on a coarser k-mesh as a check (8 atoms, 1,350 k-points): 24 s on 4 vCPUs (Intel Xeon).", "r²SCAN single point (8 atoms, 722 k-points): 13 s on 4 vCPUs (AMD EPYC).", "Together these used 4.7 vCPU-minutes."]}}